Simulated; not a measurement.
{"formula": "LaGe", "space_group": "Pnma", "property": "relaxed structure and formation energy", "method": {"name": "r²SCAN", "program": "dft", "known_error": "On alloys and other crystals with few anions or none in our tests, it missed measured formation enthalpies by 0.05 eV per atom and volumes by 1.5% on average. Its competing phases and elements may have used one too. Put on one zero, their energies agreed within 0.13 meV per atom in nine of ten, but about one magnetic run in fifty ended in another state."}, "notes": ["A learned potential took the relaxation's first steps, and DFT finished it. No distortion of lower symmetry was looked for, except any that an order of spins or orbitals brings, so the crystal may be unstable against one.", "The hull is built from a list of measured and predicted phases of these elements, in the same method. Most of those were relaxed by a learned potential and then loosely by DFT, which in a few left the potential's cell as it was.", "The states at the Fermi level are averaged over about 0.1 eV.", "The formation energy is relative to double hcp La and diamond Ge.", "A real form can lie above another if it is made at high pressure or temperature. DFT can also misrank two forms, as r²SCAN puts rutile above anatase, and hcp Co above bcc."], "caution": "Some of these results are doubtful; see the notes after them.", "values": {"formation_energy_eV_per_atom": -0.928, "energy_above_hull_meV_per_atom": 14, "cohesive_energy_eV_per_atom": 4.83, "band_gap_eV": 0.0, "states_at_fermi_level_per_eV_per_atom": 0.74, "unenhanced_sommerfeld_coefficient_mJ_per_K2_per_mol_of_atoms": 1.75, "density_g_per_cm3": 6.51, "volume_Å3_per_atom": 27.0, "magnetic_order": "antiferromagnetic", "kind_of_order_is_decided_in_this_method": false, "net_moment_μB_per_formula_unit": 0.0, "dimensions_of_bonding": 3, "is_polar": false, "nearest_neighbours_Å": {"Ge–Ge": 2.68, "La–Ge": 3.18}, "neighbours": {"La": "7 Ge at 3.18 to 3.38 Å and 6 La (4 at 3.88 and 2 at 3.97 Å)", "Ge": "2 Ge at 2.68 Å (101° apart) and 7 La at 3.18 to 3.38 Å"}, "lowest_mixture_of_other_formulas": [{"formula": "La4Ge3", "space_group": "I-43d", "share_of_atoms": 0.636, "formation_energy_eV_per_atom": -0.974, "structure_is_by_analogy": true}, {"formula": "La3Ge5", "space_group": "Fdd2", "share_of_atoms": 0.364, "formation_energy_eV_per_atom": -0.855, "structure_is_from": "the Materials Project"}], "energy_above_that_mixture_meV_per_atom": 2}, "measured": ["The measured Sommerfeld coefficient is 5 mJ/K² per mole of formula units, from the heat capacity, on a single crystal (Das et al., arXiv:1108.1291, 2011).", "Measured: Sommerfeld coefficient 2.5 mJ/(K² mol of atoms) (from the heat capacity, on a single crystal).", "Measured: band gap 0 eV (metallic, no gap).", "Measured on LaGe (Cmcm): volume 26.46 Å³/atom (diffraction)."], "structure": {"cell": {"a": 8.495, "b": 4.147, "c": 6.13}, "sites": [["La", "4c", 0.1809, 0.25, 0.1169], ["Ge", "4c", 0.0359, 0.25, 0.6297]], "relaxed_in": "r²SCAN", "before_relaxation": {"source": "a calculated one from the Materials Project", "space_group": "Pnma", "cell": {"a": 8.516, "b": 4.147, "c": 6.109}, "sites": [["La", "4c", 0.1818, 0.25, 0.117], ["Ge", "4c", 0.0366, 0.25, 0.6316]]}}, "notes_on_the_results": {"notes": ["The crystal lies 14 meV per atom above another structure of this formula, a measured one (COD 7222537) in space group Cmcm. That structure has a formation energy of −0.942 eV per atom and 27.0 Å³ per atom, and is listed with 8 atoms in its primitive cell. On its own mesh of k-points, that structure's gap is zero in r²SCAN.", "The relaxed crystal is itself among the listed phases, one from the Materials Project, and the Materials Project or the COD lists a sample in its space group.", "The magnetic order is undecided, since the lowest states are too close to rank with confidence. Only some starts reach its moments, and DFT often gives such a metal moments that the real one lacks, so this one's may not be real."]}, "run_times": {"relaxation_and_ground_state": ["r²SCAN single point, 8 runs (8 atoms): from 15 s (210 k-points, light settings) to 85 s (256 k-points, spin-polarised, light settings) on 4 vCPUs (AMD EPYC), summing to 5.9 min.", "r²SCAN single point, 5 runs (spin-polarised): from 10 s (8 atoms, 210 k-points, light settings) to 51 s (16 atoms, 128 k-points, light settings) on 16 vCPUs (AMD EPYC), summing to 2.5 min.", "r²SCAN relaxation, 2 runs (8 atoms, 200 k-points, 5 steps): 8 s and 15 s (spin-polarised) on 16 vCPUs (AMD EPYC).", "r²SCAN single point with band energies (8 atoms, 400 k-points, bands at 197 k-points, spin-polarised): 92 s on 16 vCPUs (AMD EPYC).", "Together these used 94 vCPU-minutes."]}}